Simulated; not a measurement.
{"formula": "La2MnAu3Ge4", "space_group": "P-4m2", "property": "band gap", "method": {"name": "HSE06, without phonons or spin–orbit coupling", "program": "dft", "known_error": "In our tests HSE06 closed several narrow gaps, of up to 0.3 eV, and an optical one of 0.75 eV. A zero can also be false where the real crystal has a lower symmetry."}, "notes": ["The remaining notes are on the crystal's structure and ground state.", "r²SCAN can give a metal moments that are too large, or that the real one lacks, and can choose the wrong order."], "caution": "The crystal's structure or ground state is in some doubt; see the notes after the results.", "values": {"band_gap_eV": 0.0}, "structure": {"cell": {"a": 4.41, "c": 10.719}, "sites": [["La", "2g", 0, 0.5, 0.2515], ["Mn", "1a", 0, 0, 0], ["Au", "1b", 0.5, 0.5, 0], ["Au", "2g", 0, 0.5, 0.6309], ["Ge", "1c", 0.5, 0.5, 0.5], ["Ge", "1d", 0, 0, 0.5], ["Ge", "2g", 0, 0.5, 0.8676]], "relaxed_in": "r²SCAN", "starting_structure": "a calculated one from the Alexandria database"}, "ground_state": {"method": "r²SCAN", "program": "dft", "energy_above_hull_meV_per_atom": 10, "band_gap_eV": 0.0, "band_gap_with_spin_orbit_eV": 0.0, "magnetic_order": "ferromagnetic", "kind_of_order_is_decided_in_this_method": false}, "notes_on_the_results": {"notes": ["Neither spin has a gap at the Fermi level in HSE06.", "The remaining notes are on the crystal's structure and ground state.", "The magnetic order is undecided, since the lowest states are too close to rank with confidence."]}, "run_times": {"this_property": ["HSE06 single point with band energies (10 atoms, 72 k-points, bands at 6 k-points, spin-polarised): 90 s on 16 vCPUs (AMD EPYC).", "HSE06 single point (10 atoms, 72 k-points, spin-polarised): 42 s on 16 vCPUs (AMD EPYC).", "Together these used 35 vCPU-minutes."]}}